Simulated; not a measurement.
{"formula": "C8H12CdN8O4", "space_group": "P2_1/c", "property": "band gap under pressure", "method": {"name": "r²SCAN+rVV10, from cells of slightly less and more volume with the shape and atoms relaxed, at 0 K", "program": "dft", "known_error": "In our tests of r²SCAN on nine mostly stiff crystals without moments, the gap's dE/d ln V was on average 1.0 eV from the measured one and its dE/dP 7 meV per GPa, though a soft crystal's error per GPa can be many times that."}, "notes": ["Its molecules, chains or layers are only weakly bound to one another, so the modulus, and any slope per GPa, is rough.", "The remaining notes are on the crystal's structure and ground state.", "The gap in r²SCAN+rVV10 is typically 20 to 30% too narrow, by our tests."], "caution": "Some of these results are doubtful; see the notes after them.", "values": {"gap_slope_with_pressure_meV_per_GPa": null, "gap_slope_with_log_volume_eV": null, "least_direct_gap_slope_with_log_volume_eV": null, "hydrostatic_bulk_modulus_GPa": 15.0}, "structure": {"cell": {"a": 4.751, "b": 10.986, "c": 12.325, "beta": 102.4}, "sites": [["Cd", "2a", 0, 0, 0], ["C", "4e", 0.2636, 0.0664, 0.6856], ["C", "4e", 0.2854, 0.0882, 0.4883], ["C", "4e", 0.3877, 0.0333, 0.5916], ["C", "4e", 0.3972, 0.0553, 0.3977], ["O", "4e", 0.2755, 0.6744, 0.5322], ["O", "4e", 0.3304, 0.14, 0.0929], ["N", "4e", 0.0323, 0.1637, 0.7886], ["N", "4e", 0.1229, 0.1709, 0.6941], ["N", "4e", 0.1166, 0.0587, 0.8355], ["N", "4e", 0.2626, 0.5047, 0.2736], ["H", "4e", 0.1135, 0.1548, 0.4787], ["H", "4e", 0.3069, 0.7057, 0.607], ["H", "4e", 0.2318, 0.2043, 0.1284], ["H", "4e", 0.312, 0.0973, 0.3177], ["H", "4e", 0.4496, 0.683, 0.5022], ["H", "4e", 0.4832, 0.1027, 0.1516]], "relaxed_in": "r²SCAN+rVV10", "starting_structure": "a measured one from the Crystallography Open Database"}, "ground_state": {"method": "r²SCAN+rVV10", "program": "dft", "energy_above_hull_meV_per_atom": 205, "band_gap_eV": 3.33, "magnetic_order": "none"}, "notes_on_the_results": {"notes": ["With 2% less and more volume (steps of 0.02 in ln V), and the shape and atoms relaxed, the pressure changes by +0.32 and −0.28 GPa, which is a bulk modulus of 15.0 GPa. Each 1% of volume changes a by 0.37%, b by 0.07% and c by 0.32%, and the angles too.", "The r²SCAN+rVV10 gap changes by −1 meV when squeezed and by +9 meV when stretched. Those make no single slope. The squeezed side alone gives a dE/d ln V of 0.03 eV and the stretched side 0.44, and neither counts as a result.", "The least direct gap changes by −23 meV when squeezed and by −5 meV when stretched. Those make no single slope. The squeezed side alone gives a dE/d ln V of 1.16 eV and the stretched side −0.24, and neither counts as a result.", "The remaining notes are on the crystal's structure and ground state.", "Its volume ends 10% smaller and its cell's a ends 11% shorter than in the measured structure from which it began. The calculation leaves out thermal and zero-point expansion."]}, "run_times": {"this_property": ["r²SCAN+rVV10 relaxation in a fixed cell, 9 runs (66 atoms, 72 k-points): from 29 s (6 steps) to 3.0 min (8 steps) on 16 vCPUs, summing to 11 min.", "r²SCAN+rVV10 single point with band energies, 3 runs (66 atoms, 20 k-points): from 17 s (bands at 73 k-points) to 38 s (bands at 33 k-points) on 16 vCPUs, summing to 74 s.", "Together these used 3.3 vCPU-hours."]}}